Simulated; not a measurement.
{"material": "amorphous Si₆₉Zn₃₁ oxide", "family": "silicate glasses and oxynitrides", "design": {"base": "Si", "second": "Zn", "second_percent": 31, "third": null, "third_percent": 0, "fourth": null, "fourth_percent": 0, "nitrogen": 0}, "nominal_atomic_percent": {"O": 62.83, "Si": 25.65, "Zn": 11.52}, "method": "The learned potential PET-MAD-S 1.6 cooled 6 melts of about 101 atoms (starting temperature 3900 to 4500 K) at 85 to 99 K/ps, with its pressure corrected to DFT's, to 45% of their starting temperature, and then to 300 K in a few ps. r²SCAN+rVV10 then relaxed each glass's atoms and volume at 0 K. Springs kept the hot anions from pairing. So fast a quench leaves more disorder than a real glass has, and the composition may really crystallise or unmix. VASP then calculated the cells in r²SCAN+rVV10 at one k-point, without spin. A cell counts as relaxed if no force is over 0.15 eV/Å. A learned potential proposes how the ions follow a strain or a field, and directions in which it slides are pinned. That can leave one cell's modulus a fifth too high. The moduli are Voigt's averages, an upper bound. Neighbours are counted within 1.32 times the cation's usual distance to its three nearest anions, and their means are over the cations. The mean bond length averages each kind of bond's median. The formation energy is from the elements' crystals and molecules, whose runs had their own cutoff and k-meshes, with no correction. The electrons' responses are plain r²SCAN's. The spectrum is of independent electrons on a finer mesh, with the empty bands raised by HSE06's shift. Tauc's line is fitted where α is 30,000 to 200,000 per cm, and no gap is given where it ends well below the cells' lowest transitions. The index is at 633 nm, from ε∞ in a finite field, with that spectrum's dispersion.", "check_against_measurements": {"summary": "Against measurements on dense films and bulk glasses of oxides and oxynitrides, this method's mean error, and its root-mean-square error in a change, were: density 1% low and 5% (45 cases); Young's modulus 18% low and 21% (29 cases); index 1% high and 3% (34 cases); dielectric constant κ 3% low and 37% (76 cases); Tauc gap 13% low and 23% (31 cases, and 1 with no value). Over amorphous materials of all sorts, they were 1% high and 2% for 50 bond lengths, and 1% high and 13% for 53 coordination numbers. No formation energy or thermal conductivity was compared.", "properties": {"density": {"bar": "met", "least_change_taken_as_resolved": "12%"}, "Young's modulus": {"bar": "missed, with an error in a change of 21% (23% among films), against a bar of 11% and 64% for predicting no change", "least_change_taken_as_resolved": "26%"}, "refractive index": {"bar": "missed, with an error in a change of 4.1% among films, against a bar of 3.5% and 19% for predicting no change", "least_change_taken_as_resolved": "7%"}, "dielectric constant κ": {"bar": "missed, with an error in a change of 37% (45% among films), against a bar of 15% and 90% for predicting no change", "least_change_taken_as_resolved": "57%"}, "Tauc gap": {"bar": "missed, with an error in a change of 23%, against a bar of 9% and 39% for predicting no change", "least_change_taken_as_resolved": "26%"}, "mean bond length": {"bar": "missed, with an error in a change of 2.7% among films, against a bar of 2% and 22% for predicting no change", "least_change_taken_as_resolved": "4%"}, "mean coordination number": {"bar": "missed, with an error in a change of 13% (15% among films), against a bar of 10% and 69% for predicting no change", "least_change_taken_as_resolved": "17%"}}}, "density_g_per_cm3": {"mean": 2.935, "standard_error": 0.035, "cells": 6}, "youngs_modulus_gpa": {"mean": 61.012, "standard_error": 2.415, "cells": 6}, "refractive_index": {"mean": 1.568, "standard_error": 0.009, "cells": 4}, "static_dielectric_constant": {"mean": 6.12, "standard_error": 0.327, "cells": 4}, "tauc_gap_ev": {"mean": 4.674, "standard_error": 0.08, "cells": 4}, "mean_coordination": {"mean": 3.942, "standard_error": 0.039, "cells": 6}, "mean_bond_length_angstrom": {"mean": 1.725, "standard_error": 0.004, "cells": 6}, "formation_energy_ev_per_atom": {"mean": -2.617, "standard_error": 0.009, "cells": 6}, "reuss_lower_bound_on_youngs_modulus_gpa": 42.401, "neighbours": {"O": {"Si": {"number": 1.639, "median_distance_angstrom": 1.623}, "Zn": {"number": 0.694, "median_distance_angstrom": 1.965}}, "Si": {"O": {"number": 4.013, "median_distance_angstrom": 1.623}}, "Zn": {"O": {"number": 3.786, "median_distance_angstrom": 1.965}}}, "spectrum": {"note": "Near and below the gap it includes the defect states that so fast a quench leaves.", "photon_energy_ev": [3.7, 4.2, 4.7, 5.2, 5.7, 6.2, 6.7, 7.2, 7.7], "epsilon_2": [0.0, 0.0, 0.003, 0.054, 0.115, 0.21, 0.317, 0.412, 0.55]}, "notes_on_the_results": {"remarks": ["HSE06's highest filled and lowest empty levels at Γ, which may be a defect's, lie 4.45, 4.90, 4.77, 4.92 eV apart in the cells. It puts the six levels on each side of the gap 1.33 eV further apart, on average, than r²SCAN does.", "Tauc's line is fitted to the cells' mean r²SCAN spectrum of independent electrons, raised by that much, where α is 30,000 to 200,000 cm⁻¹. α first reaches 10,000 cm⁻¹ at 5.25 eV and 100,000 cm⁻¹ at 7.40 eV.", "The cells' own indices are 1.544, 1.565, 1.575, 1.587, and those cells' mean density is 2.941 g/cm³."]}, "run_times": ["melt and quench on the learned potential PET-MAD-S 1.6 (with VASP's single points, to correct its pressure), 4 runs (100 to 102 atoms): 5,857 to 10,938 s each on 4 vCPUs (AMD EPYC).", "r²SCAN+rVV10 relaxation in VASP, 6 runs (100 to 102 atoms): 883 to 4,000 s each on 16 vCPUs (AMD EPYC, Intel Xeon).", "r²SCAN response to a field in VASP, 4 runs (100 to 102 atoms): 918 to 1,929 s each on 16 vCPUs (AMD EPYC, Intel Xeon).", "r²SCAN+rVV10 force constants in VASP, 4 runs (100 to 102 atoms): 1,278 to 2,131 s each on 16 vCPUs (AMD EPYC, Intel Xeon).", "r²SCAN+rVV10 elastic constants in VASP, 6 runs (100 to 102 atoms): 1,545 to 2,625 s each on 16 vCPUs (AMD EPYC, Intel Xeon).", "HSE06 levels in VASP, 4 runs (100 to 102 atoms): 168 to 232 s each on 16 vCPUs (AMD EPYC).", "r²SCAN optical spectrum in VASP, 4 runs (100 to 102 atoms): 497 to 886 s each on 16 vCPUs (AMD EPYC, Intel Xeon).", "r²SCAN response to a field in VASP (again, by damped steps, as the Born charges had missed their sum rule) (102 atoms): 5,521 s on 16 vCPUs (AMD EPYC).", "melt and quench on the learned potential PET-MAD-S 1.6, 2 runs (102 atoms): 4,228 to 5,219 s each on 4 vCPUs (Intel Xeon)."]}